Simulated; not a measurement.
{"formula": "Tl4Pm3HoS8", "space_group": "R-3m", "property": "relaxed structure and formation energy", "method": {"name": "r²SCAN+rVV10", "program": "our DFT code"}, "notes": ["A learned potential took the relaxation's first steps, and DFT finished it. No distortion of lower symmetry was looked for, except any that an order of spins or orbitals brings, so the crystal may be unstable against one.", "The values with spin–orbit coupling rest on a further run, with no atom moved. All the others leave it out. In our tests on six compounds, our DFT code and VASP differed by 0.01 eV per atom on average in the coupling's effect on the formation energy.", "The hull is built from a list of measured and predicted phases of these elements, in the same method. Most of those were relaxed by a learned potential and then loosely by DFT, which in a few left the potential's cell as it was.", "The density takes Pm's mass number as 145.", "A label such as Tl1 counts that element's sites, in the structure's order.", "Our list of phases has no other structure of this formula, so none was compared.", "Pm and Ho are calculated as trivalent, with their 4f electrons held in the core, so those moments and levels are left out. Their PAW files are pslibrary's, regenerated with an added f projector that was set by agreement with VASP.", "Holding 4f in the core leaves false steps in formation energy from one lanthanide to the next. The energy above the hull mostly cancels these steps. A frozen 4f shell overstates the lanthanides' contraction. In our r²SCAN tests against measured cells, insulators' volumes were typically 2% too large with Pr or Nd and 1 to 2% too small with Dy to Tm, against 0.5% too large with Y, La or Lu.", "Promethium has no stable isotope, so this crystal is radioactive.", "The gap in r²SCAN+rVV10 is typically 20 to 30% too narrow, by our tests.", "Its values with spin–orbit coupling are our DFT code's without it, plus the changes that VASP finds in r²SCAN, since our DFT code can't add it with our PAW files that hold 4f electrons in the core."], "caution": "Some of these results are doubtful; see the notes after them.", "structure": {"cell": {"a": 8.15, "c": 22.33}, "sites": [["Tl", "3a", 0, 0, 0], ["Tl", "9e", 0.5, 0, 0], ["Pm", "9d", 0.5, 0, 0.5], ["Ho", "3b", 0, 0, 0.5], ["S", "6c", 0, 0, 0.2356], ["S", "18h", 0.1628, 0.8372, 0.5677]], "relaxed_in": "r²SCAN+rVV10", "before_relaxation": {"source": "a calculated one from the Alexandria database", "space_group": "R-3m", "cell": {"a": 8.232, "c": 22.521}, "sites": [["Tl", "3a", 0, 0, 0], ["Tl", "9e", 0.5, 0, 0], ["Pm", "9d", 0.5, 0, 0.5], ["Ho", "3b", 0, 0, 0.5], ["S", "6c", 0, 0, 0.2346], ["S", "18h", 0.1631, 0.8369, 0.5669]]}}, "values": {"formation_energy_eV_per_atom": -1.703, "energy_above_hull_meV_per_atom": 3, "band_gap_eV": 1.68, "density_g_per_cm3": 6.49, "volume_Å3_per_atom": 26.76, "magnetic_order_without_4f_moments": "none", "formation_energy_with_spin_orbit_eV_per_atom": -1.668, "band_gap_with_spin_orbit_eV": 1.67, "dimensions_of_bonding": 3, "is_polar": false, "nearest_neighbours_Å": {"Ho–S": 2.75, "Pm–S": 2.81, "Tl–S": 3.21}, "neighbours": {"Tl1": "6 S at 3.27 Å [TlS₆ octahedron, angles 79 to 101°]", "Tl2": "6 S at 3.21 Å [TlS₆ octahedron, angles 77 to 103°]", "Pm": "6 S (2 at 2.81 and 4 at 2.82 Å) [PmS₆ octahedron, angles 85 to 95°]", "Ho": "6 S at 2.75 Å [HoS₆ octahedron]", "S1": "3 Pm at 2.81 Å and 3 Tl at 3.21 Å", "S2": "1 Ho at 2.75 Å, 2 Pm at 2.82 Å and 3 Tl (2 at 3.21 and 1 at 3.27 Å)"}, "lowest_mixture_of_other_formulas": [{"formula": "TlPmS2", "space_group": "R-3m", "share_of_atoms": 0.75, "formation_energy_eV_per_atom": -1.695, "structure_is_by_analogy": true}, {"formula": "TlHoS2", "space_group": "R-3m", "share_of_atoms": 0.25, "formation_energy_eV_per_atom": -1.741, "structure_is_from": "the Materials Project"}], "energy_above_that_mixture_meV_per_atom": 3}, "notes_on_the_results": {"notes": ["Through its 6 S, Tl1 shares edges with 6 Tl and 6 Pm, and corners with 6 Ho. Through its 6 S, Tl2 shares edges with 6 Tl, 4 Pm and 2 Ho, and corners with 6 Pm. Through its 6 S, Pm shares edges with 6 Tl, 4 Pm and 2 Ho, and corners with 6 Tl. Through its 6 S, Ho shares edges with 6 Tl and 6 Pm, and corners with 6 Tl.", "The formation energy is relative to hcp Tl, double hcp Pm, hcp Ho (taken without spin, though weak 5d moments would lower that metal by about 20 meV per atom in r²SCAN with 4f frozen) and orthorhombic S₈.", "No moments survive from a start with parallel spins.", "Whether the band gap is direct is left open, since the calculated cell is nearly 4 copies of a smaller one, whose bands it folds together.", "In VASP's r²SCAN, the gap with spin–orbit coupling is 1.73 eV, against 1.74 eV without it."], "on_the_method": {"known_error": "On compounds with a large volume per atom in our tests, it missed measured formation enthalpies by 0.06 eV per atom and volumes by 1.7% on average. Its competing phases and elements may have used any of our builds. Put on one zero, their energies agreed within 0.13 meV per atom in nine of ten, but about one magnetic run in fifty ended in another state."}}, "run_times": {"relaxation_and_ground_state": ["The learned potential PET-OMat, first guess at the structure, which DFT may not use (16 atoms): 8 s on 4 vCPUs (Intel Xeon).", "Our DFT code, r²SCAN+rVV10 single point (16 atoms, 25 k-points, spin-polarised): 25 s on 4 vCPUs (Intel Xeon).", "Our DFT code, r²SCAN+rVV10 relaxation, 2 runs (16 atoms): 5 s (98 k-points, 2 steps) and 9 s (25 k-points, 5 steps) on 16 vCPUs.", "Our DFT code, r²SCAN+rVV10 single point with band energies (16 atoms, 25 k-points, bands at 35 k-points): 11 s on 16 vCPUs (Intel Xeon).", "Our DFT code, r²SCAN+rVV10 single point with band energies (16 atoms, 25 k-points, bands at 14 k-points): 22 s on 4 vCPUs (Intel Xeon)."]}}